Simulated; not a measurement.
{"fragment": "SiH3SiH2SiH2", "formula": "Si3H7", "covered_by": "Si*, 20 in the cell, or 12.6 a nm²", "face": "MnP-type RhSi(011)", "about": "Part of a network of reactions for the thermal atomic layer deposition of RhSi on itself. The slab was cut from the crystal at rev-vdW-DF2's lattice (a = 5.570, b = 3.107, c = 6.393 Å), and is 7.0 Å thick, with its lowest 50% of atoms held and Si outermost. In rev-vdW-DF2 it had the lowest surface energy of 38 endings of 9 low-index faces that aren't polar, each in its smallest cell, at chemical potentials midway between those of the film's equilibria with its two neighbouring solids. In rev-vdW-DF2's tests of this slab with Cl, CO and an adatom, a finer k-mesh than the energies' moved an energy of adsorption by up to 0.02 eV (1.2%), and more held layers by 0.05 eV (3.8%), where the percentages are of those energies' mean size. The film is taken to be this form of the crystal, though it may grow in another, or be amorphous.", "method": "Plane-wave PAW DFT in our DFT code. rev-vdW-DF2 made the structures and vibrations, from starts that learned potentials proposed, and r²SCAN+rVV10, optB88-vdW and RPBE are single points on those structures. optB88-vdW is close kin to rev-vdW-DF2, so their agreement shows little. RPBE has no dispersion, so it binds large fragments too weakly, to the slab and to each other. A star marks what is adsorbed. Energies are electronic, with no zero-point energy unless they say so. PET-MAD ran with D3 dispersion. The slab is Rh48Si48, with its lowest 48 atoms held, in a cell of 1.58 nm² by 27.5 Å, with a dipole correction. Its k-mesh is 2×2 shifted for structures and 2×2 shifted for energies, which are extrapolated from a Gaussian smearing of 0.2 eV. Each energy had a search for lower electronic states. rev-vdW-DF2's also tested for a magnet, and the other methods have spin only where it found one. In a bond or a structure the slab's atoms are marked (s) and the layer's (l), and z is from the slab's highest atom under the layer alone. Atoms count as bonded within 1.22 times the sum of their covalent radii plus 0.1 Å, and hollows of different stacking aren't told apart. Wavenumbers are with the slab held still, so by the reduced mass the stretch of a bond to one of its atoms is too low, by up to about half where that atom is much the lighter. The layer is held still too, so the stretch of a heavy atom's bond to one of its light atoms can be several times too low. The layer serves as the surface. Its atoms stay near their places in the lowest arrangement found in which all touch the slab, and none of the slab's moves by over about 1.8 Å. Each energy is taken against that layer alone. Whatever the equation names is added to the whole layer. Whether such a layer would form, or last at a process's temperature, isn't tested here.", "the_layer_alone_in_rev-vdW-DF2": {"copies_by_their_bonds": {"Si to 2 Rh and 1 Si": 8, "Si to 1 Rh and 1 Si": 7, "Si to 1 Si": 3, "Si to 2 Rh": 1, "Si to 1 Rh and 2 Si": 1}, "contacts_of_bonding_length_between_copies": {"Si–Si": 27}}, "known_errors": ["Against 9 binding energies of H, O and small molecules on Ru, Rh and Ir, derived from measurements, the mean absolute error was 0.33 eV (29% of the mean size) in rev-vdW-DF2, 0.49 (43%) in r²SCAN+rVV10, 0.33 (29%) in optB88-vdW and 0.29 (25%) in RPBE. In rev-vdW-DF2, all of them were too strong. RPBE's error is mostly that of NH₃ and two alkanes, which it binds too weakly or not at all. In rev-vdW-DF2, 7 differences between them of over 0.2 eV (0.61 on average) were 25% off, and 100% had the right sign. So rev-vdW-DF2 missed our pass mark (0.2 eV and 25%, with differences under 50% off and 85% right in sign). Trends between faces are barely tested. No measured case had a halogen, a precursor or a large ligand, or was on Mo or a compound.", "That check is of clean faces. Among spectators only two values were checked, water's binding among O on Ru and CO's barrier to burning among O on Rh (with 0.44 of a layer, against the measured 0.5), and the mean absolute error was 0.18 eV (20% of the mean size) in rev-vdW-DF2, 0.33 (37%) in r²SCAN+rVV10, 0.18 (21%) in optB88-vdW and 0.27 (30%) in RPBE. These are too few for a pass.", "A lower arrangement may exist. A fragment that is no step's reactant has seldom had such a start.", "Of 161 random states and tops on covered faces, a search twice as long from another seed found one lower by over 0.1 eV for 29 (18%), by 1.12 eV at most, and only a higher one for 25. It found one for 1 of the 2 that had none.", "In 14 random cases with no spin in the narrower cells, VASP's r²SCAN+rVV10 gave the saddles' heights over their two ends within 0.008 eV of this program's on average (1.0% of their mean size), and 0.04 eV at worst."], "search": "The learned potential PET-MAD relaxed 112 starts, and then 64 changes to the lowest. Another learned potential relaxed the lowest again, with more starts. DFT relaxed 5 of the proposed structures.", "reaction": "3 SiH4(g) → SiH3SiH2SiH2* + 2.5 H2(g)", "its_energy_eV": {"covered": {"rev-vdW-DF2": -0.83, "r²SCAN+rVV10": -0.87, "optB88-vdW": -0.87, "RPBE": 0.02, "range": "0.89 eV, 137% of their mean size (0.04 eV without RPBE)", "signs": "too near zero to tell"}, "clean": {"rev-vdW-DF2": -1.84, "r²SCAN+rVV10": -2.03, "optB88-vdW": -1.54, "RPBE": -0.47}}, "rise_from_the_clean_face_eV": {"rev-vdW-DF2": 1.02, "r²SCAN+rVV10": 1.16, "optB88-vdW": 0.67, "RPBE": 0.49, "range": "0.67 eV, 80% of their mean size (0.49 eV without RPBE)", "signs": "agree"}, "in_rev-vdW-DF2": {"bonded": "Si to 1 Si", "bonded_on_the_clean_face": "Si to 2 Rh (×2); Si to 1 Rh and 1 Si; H to 1 Si; H to 1 Rh", "bonds_to_the_slab_Å": {"Si1–Si(l)": [2.36]}, "own_bonds_Å": {"Si1–H2": 1.5, "Si1–H3": 1.5, "Si1–Si4": 2.36, "Si4–H5": 1.5, "Si4–H6": 1.5, "Si4–Si7": 2.35, "Si7–H8": 1.5, "Si7–H9": 1.5, "Si7–H10": 1.5}, "bader_charge_e": 0.05, "bader_charges_e": {"Si1": 1.32, "Si4": 1.28, "Si7": 1.95}, "work_function_eV": {"the_layer_alone": 4.66, "with_it": 4.57}, "wavenumbers_cm-1": "33 48 53 73 94 101 126 265 333 362 384 440 482 491 595 611 660 708 843 874 894 907 913 2101 2108 2123 2130 2134 2145 2148", "structure_Å": "Si1 0.00 0.00 3.83; H2 0.76 -0.93 4.73; H3 0.78 1.28 3.71; Si4 -2.17 0.42 4.64; H5 -2.41 -0.38 5.88; H6 -3.16 -0.03 3.61; Si7 -2.44 2.71 5.13; H8 -1.69 3.55 4.15; H9 -3.88 3.11 5.10; H10 -1.90 2.97 6.50; Si(l) -0.12 -0.95 1.67"}, "run_times": ["a search for a fragment's layers with the learned potential PET-MAD (132 atoms): 6,828 s on 16 vCPUs (AMD EPYC).", "anneals by molecular dynamics, and relaxations with a learned potential, and not DFT (116 atoms): 104 s on one shared H100.", "relaxations with a learned potential, and not DFT, 2 runs (116 to 126 atoms): 1 to 15 s each on one shared H100.", "rev-vdW-DF2 relaxation of a slab in our DFT code, 9 runs (116 to 126 atoms): 104 to 642 s each on 16 vCPUs (AMD EPYC, Intel Xeon).", "rev-vdW-DF2 single point on a slab in our DFT code, with a search for lower electronic states, 4 runs (116 to 126 atoms): 54 to 609 s each on 16 vCPUs (AMD EPYC, Intel Xeon).", "a search for a fragment's poses with the learned potential PET-MAD (126 atoms): 694 s on 16 vCPUs (Intel Xeon).", "r²SCAN+rVV10 single point on a slab in our DFT code, with a search for lower electronic states, 2 runs (116 to 126 atoms): 153 to 358 s each on 16 vCPUs (AMD EPYC, Intel Xeon).", "optB88-vdW single point on a slab in our DFT code, with a search for lower electronic states, 2 runs (116 to 126 atoms): 44 to 109 s each on 16 vCPUs (AMD EPYC, Intel Xeon).", "RPBE single point on a slab in our DFT code, with a search for lower electronic states, 2 runs (116 to 126 atoms): 33 to 56 s each on 16 vCPUs (AMD EPYC, Intel Xeon).", "rev-vdW-DF2 force constants of an adsorbate by finite differences in our DFT code, 2 runs (126 atoms): 929 to 1,834 s each on 16 vCPUs (Intel Xeon)."]}